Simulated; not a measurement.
{"material": "amorphous Ta₆₉Te₃₁ oxide", "family": "optical oxide films and glasses", "design": {"base": "Ta", "second": "Te", "second_percent": 31, "third": null, "third_percent": 0, "fourth": null, "fourth_percent": 0}, "nominal_atomic_percent": {"O": 70.1, "Ta": 20.63, "Te": 9.27}, "method": "One cell of this glass, which learned potentials quenched from the melt and DFT then relaxed. One cell's values scatter about the glass's. Springs kept the hot anions from pairing. So fast a quench leaves more disorder than a real glass has, and the composition may really crystallise or unmix. VASP then calculated the cells in r²SCAN+rVV10 at one k-point, without spin. A cell counts as relaxed if no force is over 0.15 eV/Å. A learned potential proposes how the ions follow a strain or a field, and directions in which it slides are pinned. That can leave one cell's modulus a fifth too high. The moduli are Voigt's averages, an upper bound. Neighbours are counted within 1.32 times the cation's usual distance to its three nearest anions, and their means are over the cations. The mean bond length averages each kind of bond's median. The formation energy is from the elements' crystals and molecules, whose runs had their own cutoff and k-meshes, with no correction. The electrons' responses are plain r²SCAN's. The spectrum is of independent electrons on a finer mesh, with the empty bands raised by HSE06's shift. Tauc's line is fitted where α is 30,000 to 200,000 per cm, and no gap is given where it ends well below the cells' lowest transitions. The index is at 633 nm, from ε∞ in a finite field, with that spectrum's dispersion.", "check_against_measurements": {"summary": "Against measurements on dense films and bulk glasses of oxides and oxynitrides, this method's mean error, and its root-mean-square error in a change, were: density 1% low and 5% (45 cases); Young's modulus 18% low and 21% (29 cases); index 1% high and 3% (34 cases); dielectric constant κ 3% low and 37% (76 cases); Tauc gap 13% low and 23% (31 cases, and 1 with no value). Over amorphous materials of all sorts, they were 1% high and 2% for 50 bond lengths, and 1% high and 13% for 53 coordination numbers. No formation energy or thermal conductivity was compared.", "properties": {"density": {"bar": "met", "least_change_taken_as_resolved": "12%"}, "Young's modulus": {"bar": "missed, with an error in a change of 21% (23% among films), against a bar of 11% and 64% for predicting no change", "least_change_taken_as_resolved": "26%"}, "refractive index": {"bar": "missed, with an error in a change of 4.1% among films, against a bar of 3.5% and 19% for predicting no change", "least_change_taken_as_resolved": "7%"}, "dielectric constant κ": {"bar": "missed, with an error in a change of 37% (45% among films), against a bar of 15% and 90% for predicting no change", "least_change_taken_as_resolved": "57%"}, "Tauc gap": {"bar": "missed, with an error in a change of 23%, against a bar of 9% and 39% for predicting no change", "least_change_taken_as_resolved": "26%"}, "mean bond length": {"bar": "missed, with an error in a change of 2.7% among films, against a bar of 2% and 22% for predicting no change", "least_change_taken_as_resolved": "4%"}, "mean coordination number": {"bar": "missed, with an error in a change of 13% (15% among films), against a bar of 10% and 69% for predicting no change", "least_change_taken_as_resolved": "17%"}}}, "atoms_in_the_cell": {"O": 68, "Ta": 20, "Te": 9}, "density_g_per_cm3": 6.614, "youngs_modulus_gpa": 62.67, "mean_coordination": 5.172, "mean_bond_length_angstrom": 1.952, "formation_energy_ev_per_atom": -2.488, "static_dielectric_constant": 18.113, "refractive_index": 2.069, "tauc_gap_ev": 4.562, "bulk_modulus_gpa": 47.718, "shear_modulus_gpa": 24.459, "electronic_dielectric_constant": 4.09, "hse06_gap_between_levels_at_gamma_ev": 4.676, "failures": [], "structure_from_the_learned_potential": {"cubic_cell_side_angstrom": 11.392, "positions_angstrom": {"O": [[0.535, 9.826, 9.736], [0.661, 3.786, 1.369], [4.962, 1.182, 0.515], [7.55, 8.885, 6.47], [2.163, 4.77, 3.629], [9.113, 6.242, 1.587], [3.654, 7.815, 3.475], [8.599, 5.9, 4.73], [7.511, 10.196, 2.918], [2.421, 2.319, 0.448], [6.149, 5.785, 6.406], [5.058, 0.802, 7.125], [4.328, 3.33, 2.26], [5.511, 1.158, 3.244], [9.467, 7.308, 10.049], [10.174, 8.758, 7.656], [1.979, 11.037, 7.469], [10.555, 2.004, 0.025], [5.338, 8.47, 1.499], [0.698, 11.057, 3.368], [10.071, 10.105, 2.085], [0.591, 3.726, 5.474], [11.263, 10.38, 5.73], [9.506, 0.582, 4.237], [1.128, 7.399, 4.281], [3.483, 0.836, 5.161], [2.135, 4.459, 10.34], [7.097, 6.438, 11.36], [9.125, 3.725, 1.48], [10.771, 5.203, 3.46], [2.619, 9.907, 4.71], [3.421, 0.944, 9.559], [9.558, 10.979, 10.953], [0.555, 2.093, 9.523], [7.344, 1.187, 5.534], [7.867, 3.816, 5.962], [4.728, 6.369, 10.799], [6.988, 4.579, 3.201], [1.121, 0.109, 0.06], [10.706, 0.059, 8.317], [2.892, 5.468, 1.261], [8.02, 4.665, 9.953], [4.717, 5.548, 4.249], [10.689, 4.819, 10.645], [8.48, 6.593, 7.728], [0.966, 4.521, 8.165], [9.182, 9.019, 4.502], [6.438, 7.641, 3.868], [9.124, 3.055, 3.845], [3.093, 6.472, 8.627], [1.51, 8.441, 6.94], [3.152, 11.275, 1.964], [2.494, 2.553, 7.239], [2.008, 2.065, 3.229], [8.434, 1.086, 1.576], [2.133, 6.031, 6.174], [8.17, 8.611, 0.73], [3.143, 10.008, 10.992], [5.27, 4.898, 8.676], [5.662, 3.665, 11.386], [10.863, 6.097, 6.157], [4.154, 7.766, 6.321], [6.062, 7.632, 8.551], [9.951, 3.901, 7.36], [6.714, 10.552, 0.18], [1.782, 7.546, 10.781], [5.848, 10.417, 5.0], [5.325, 2.957, 5.269]], "Ta": [[11.046, 0.369, 10.176], [0.29, 9.968, 7.445], [0.571, 3.492, 10.867], [6.144, 4.544, 4.952], [9.06, 5.894, 11.035], [2.674, 8.146, 5.154], [2.436, 3.597, 2.196], [0.777, 5.528, 4.65], [3.212, 0.649, 0.072], [10.349, 10.396, 3.944], [2.92, 6.053, 10.907], [2.439, 0.218, 3.62], [8.917, 5.045, 2.997], [4.947, 6.582, 7.64], [6.17, 5.03, 10.314], [7.233, 9.205, 4.522], [5.436, 0.913, 5.144], [3.287, 0.954, 7.681], [8.364, 10.515, 1.184], [9.156, 5.373, 6.5]], "Te": [[9.986, 2.104, 1.928], [5.865, 2.368, 1.701], [8.337, 8.453, 8.145], [1.292, 6.474, 7.822], [1.417, 9.388, 0.005], [8.937, 2.138, 5.529], [6.413, 8.579, 11.35], [0.469, 2.977, 7.201], [5.047, 6.807, 2.747]]}}, "structure_relaxed_by_dft": {"cubic_cell_side_angstrom": 11.37, "positions_angstrom": {"O": [[0.477, 9.792, 9.694], [0.517, 3.657, 1.499], [4.86, 1.291, 0.484], [7.724, 8.716, 6.452], [2.003, 4.838, 3.693], [9.035, 6.244, 1.499], [3.576, 7.662, 3.495], [8.286, 5.58, 4.672], [7.465, 10.196, 2.932], [2.276, 2.377, 0.415], [6.455, 5.66, 6.457], [5.157, 1.037, 7.173], [4.217, 3.41, 2.197], [4.737, 0.778, 3.416], [9.613, 7.427, 10.047], [10.303, 8.656, 7.613], [1.921, 11.189, 7.567], [10.455, 1.997, 11.35], [5.25, 8.432, 1.523], [0.972, 10.858, 3.379], [10.054, 10.178, 2.028], [0.471, 3.846, 5.487], [11.314, 10.358, 5.742], [9.775, 0.62, 4.169], [1.046, 7.549, 4.377], [3.389, 0.87, 5.482], [2.113, 4.435, 10.244], [7.142, 6.482, 11.122], [9.096, 3.666, 1.423], [10.651, 5.358, 3.387], [2.934, 9.891, 4.721], [3.424, 1.061, 9.479], [9.451, 10.956, 10.909], [0.465, 2.144, 9.472], [7.415, 1.061, 5.127], [7.799, 3.575, 6.029], [4.743, 6.079, 10.959], [6.897, 4.534, 2.93], [1.059, 0.129, 11.33], [10.59, 0.043, 8.267], [2.669, 5.419, 1.27], [8.126, 4.619, 9.908], [4.842, 5.546, 4.367], [10.757, 4.868, 10.745], [8.524, 6.562, 7.903], [0.807, 4.669, 8.143], [9.257, 9.069, 4.41], [6.432, 7.67, 3.868], [9.12, 3.038, 3.8], [3.197, 6.349, 8.601], [1.689, 8.529, 7.02], [3.01, 11.231, 1.766], [2.452, 2.767, 7.296], [2.076, 2.019, 3.313], [8.319, 1.109, 1.555], [2.008, 6.103, 6.192], [8.032, 8.622, 0.702], [3.101, 10.069, 10.784], [5.392, 4.788, 8.713], [6.05, 3.556, 0.233], [10.495, 6.086, 5.999], [4.219, 7.575, 6.269], [6.024, 7.567, 8.542], [9.846, 3.919, 7.41], [6.583, 10.58, 0.233], [1.909, 7.581, 10.686], [5.948, 10.379, 5.184], [5.52, 2.866, 4.92]], "Ta": [[10.925, 0.375, 10.113], [0.376, 10.002, 7.468], [0.598, 3.432, 10.905], [6.347, 4.527, 4.797], [9.125, 5.956, 10.938], [2.714, 8.142, 5.208], [2.284, 3.624, 2.315], [0.578, 5.681, 4.699], [3.121, 0.704, 11.354], [10.568, 10.37, 3.89], [2.909, 5.981, 10.911], [2.75, 0.218, 3.601], [8.864, 4.976, 2.858], [5.081, 6.435, 7.579], [6.287, 4.927, 10.351], [7.307, 9.2, 4.562], [5.423, 0.891, 5.246], [3.27, 1.134, 7.559], [8.317, 10.501, 1.21], [8.885, 5.278, 6.575]], "Te": [[9.935, 2.036, 1.882], [5.713, 2.38, 1.749], [8.519, 8.432, 8.166], [1.398, 6.541, 7.917], [1.438, 9.395, 11.322], [8.945, 2.048, 5.438], [6.271, 8.674, 11.329], [0.412, 3.087, 7.204], [5.055, 6.802, 2.793]]}}, "run_times": ["melt and quench on the learned potential PET-MAD-S 1.6 (with VASP's single points, to correct its pressure), 6 runs (97 atoms): 7,000 to 22,588 s each on 4 vCPUs (AMD EPYC).", "r²SCAN+rVV10 relaxation in VASP, 6 runs (97 atoms): 528 to 1,998 s each on 16 vCPUs (AMD EPYC).", "r²SCAN response to a field in VASP, 4 runs (97 atoms): 1,382 to 2,610 s each on 16 vCPUs (AMD EPYC, Intel Xeon).", "r²SCAN response to a field in VASP (again, by damped steps, as the Born charges had missed their sum rule), 2 runs (97 atoms): 1,806 to 1,958 s each on 16 vCPUs (Intel Xeon).", "r²SCAN+rVV10 force constants in VASP, 4 runs (97 atoms): 518 to 1,129 s each on 16 vCPUs (AMD EPYC, Intel Xeon).", "r²SCAN+rVV10 elastic constants in VASP, 6 runs (97 atoms): 889 to 2,196 s each on 16 vCPUs (AMD EPYC, Intel Xeon).", "HSE06 levels in VASP, 4 runs (97 atoms): 217 to 368 s each on 16 vCPUs (AMD EPYC).", "r²SCAN optical spectrum in VASP, 4 runs (97 atoms): 460 to 951 s each on 16 vCPUs (AMD EPYC, Intel Xeon)."]}